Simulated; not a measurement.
{"formula": "ScZrZn17", "space_group": "R3m", "property": "orbital make-up of the electronic states", "method": {"name": "r²SCAN, with Löwdin's projections of the states", "program": "our DFT code", "known_error": "In our tests on 61 crystals, our DFT code and VASP agreed within 0.05 eV on a centre and 1 point on a share nine times in ten, but another choice of orbitals often changes a share by 10 to 60% of itself, and typically moves a centre by 0.1 eV, or by 0.3 for an early metal's d and 0.7 for a metal's p."}, "notes": ["Our DFT code projects the states on free atoms' orbitals, made orthogonal by Löwdin's method, and our own script averages over energy, so counts and shares are approximate.", "A shell's centre is the mean energy of the middle 80% of its filled states, over all its element's atoms, and its marks are the means around their 10% and 90% points. Its count includes its share of the bonds, so a formally empty shell has one too.", "In our tests against measurement (in arXiv:1505.05245 and arXiv:2007.11150), r²SCAN put the d states of Zn and Cd 1.6 to 3.2 eV too high.", "Energies are from the Fermi level, and states are counted down to −17 eV. A shell may have gaps between its marks, so its centre is a mean and needn't be a level. Weight in a distant band can pull a mark far out, and the centre too.", "Densities of states are of both spins, and are converged to about 5%, except beside narrow peaks and in dips. Those at the Fermi level are averaged over about 0.1 eV, so beside a steep edge they take in its tail.", "The d shell of Sc is wide enough to take in part of the neighbours' states, so its weight in the filled states and at the Fermi level can be too high."], "caution": "Some of these results are doubtful; see the notes after them.", "values": {"filled_shells": {"Sc 3d": {"electrons_per_atom": 2.4, "centre_eV": -1.68, "lower_mark_eV": -5.8, "upper_mark_eV": -0.3}, "Zr 4d": {"electrons_per_atom": 3.9, "centre_eV": -1.96, "lower_mark_eV": -6.0, "upper_mark_eV": -0.4}, "Zn 3d": {"electrons_per_atom": 10.0, "centre_eV": -7.98, "lower_mark_eV": -8.8, "upper_mark_eV": -7.3}}, "states_at_the_fermi_level_per_eV_per_atom": 0.2, "mean_states_per_eV_per_atom_in_ranges_from_the_fermi_level": {"−1.5 to 0 eV": 0.3, "−0.3 to 0 eV": 0.21, "0 to 0.3 eV": 0.22, "0 to 1.5 eV": 0.29}, "shares_at_the_fermi_level_percent": {"Sc 3d": 20, "Zr 4d": 20, "Zn 3d": 2, "the rest": 57}, "states_at_the_fermi_level_per_eV_per_atom_of_its_element": {"Sc 3d": 0.76, "Zr 4d": 0.75, "Zn 3d": 0.005}}, "structure": {"cell": {"a": 8.715, "c": 12.811}, "sites": [["Sc", "3a", 0, 0, -0.0009], ["Zr", "3a", 0, 0, 0.3336], ["Zn", "3a", 0, 0, 0.5644], ["Zn", "3a", 0, 0, 0.7657], ["Zn", "9b", 0.1625, 0.8375, 0.1508], ["Zn", "9b", 0.1674, 0.8326, 0.4991], ["Zn", "9b", 0.1735, 0.8265, 0.8471], ["Zn", "18c", 0.0005, 0.3021, 0.6659]], "relaxed_in": "r²SCAN", "starting_structure": "a calculated one from the Alexandria database"}, "ground_state": {"method": "r²SCAN", "program": "our DFT code", "energy_above_hull_meV_per_atom": 0, "magnetic_order": "none"}, "notes_on_the_results": {"notes": ["Within 1.5 eV of the Fermi level the density of states, per eV and atom and averaged over about 0.1 eV, is highest (0.52) at the upper end of that range. Within 1.5 eV of the Fermi level it is lowest (0.19) at −0.05 eV.", "The rest of the states lies in shells that aren't named, such as most elements' outer s, or in no orbital, as between the atoms. At the Fermi level it is so large that the named shells are a poor description. Most metals' empty p shells aren't projected on, so their neighbours' counts and shares take in part of that weight."]}, "run_times": {"this_property": ["Our DFT code, r²SCAN single point with density of states (19 atoms, 6×6×6 k-mesh, 10×10×10 k-mesh for the density of states): 91 s on 16 vCPUs (Intel Xeon)."]}}